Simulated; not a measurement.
{"formula": "HfAs8O18", "space_group": "C2/c", "property": "point defect", "of": {"defect": "O vacancy", "site": ["O", "8f", 0.0458, 0.4593, 0.1542]}, "method": {"name": "HSE06 supercell at one k-point, with the atoms held where r²SCAN left them after a search in PBEsol, and corrected for its size", "program": "VASP 6.6.1, with our DFT code for the band gap and the permittivities, and pydefect 0.10.1 for the correction", "known_error": "Seven anion vacancies' levels were 0.5 eV from measured ones on average."}, "notes": ["Only the nearest neighbours are listed, so longer bonds may be left out.", "The remaining notes are on the crystal's structure and ground state.", "The gap in r²SCAN is typically 20 to 30% too narrow, by our tests."], "caution": "Some of these results are doubtful; see the notes after them.", "structure": {"cell": {"a": 17.928, "b": 4.88, "c": 17.132, "beta": 98.29}, "sites": [["Hf", "4e", 0, 0.2089, 0.25], ["As", "8f", 0.0029, 0.284, 0.6007], ["As", "8f", 0.125, 0.3014, 0.4823], ["As", "8f", 0.1425, 0.2919, 0.7741], ["As", "8f", 0.1953, 0.3327, 0.1364], ["O", "8f", 0.0355, 0.0245, 0.8559], ["O", "8f", 0.0458, 0.4593, 0.1542], ["O", "8f", 0.0672, 0.1385, 0.5476], ["O", "8f", 0.0687, 0.3878, 0.9718], ["O", "8f", 0.0898, 0.4639, 0.3072], ["O", "8f", 0.0984, 0.0259, 0.7276], ["O", "8f", 0.1955, 0.4354, 0.5558], ["O", "8f", 0.2021, 0.1931, 0.8572], ["O", "8f", 0.206, 0.4108, 0.7153]], "relaxed_in": "r²SCAN", "starting_structure": "a guess, made by putting other elements into another crystal's structure, and relaxing or resizing it with learned potentials"}, "values": {"host_band_gap_eV": 5.14, "stable_charges": null, "transition_levels": [{"charges": "+2/0", "above_valence_band_eV": 1.3, "below_conduction_band_eV": 3.85}, {"charges": "0/-2", "above_valence_band_eV": null, "below_conduction_band_eV": null}]}, "ground_state": {"method": "r²SCAN", "program": "our DFT code", "energy_above_hull_meV_per_atom": 0, "magnetic_order": "none"}, "notes_on_the_results": {"notes": ["From another starting structure this defect rearranged the whole cell, so a lower form exists, its energies are upper limits, and its levels may be wrong.", "Charges from +2 to −2 were calculated, in a supercell of 108 atoms whose images lie 9.3 Å apart. There, at one mean-value k-point, away from Γ, VASP relaxed twelve defect structures with PBEsol, and then, with r²SCAN, the best at each charge that the defect held. A relaxation stops, often at its first step in the second functional, once it is predicted to gain under 4 meV more in the first or 8 meV in the second, and that gain is counted. One that runs out of steps may have up to 50 meV left. The size correction (after Kumagai and Oba) uses a static permittivity of 8.6 to 10.4 by axis. Of three sites it is on the one that is lowest at a charge of 0, by 0.56 and 1.48 eV in PBEsol. Its other charges were started only there, and on another site its levels may differ. Of the nine sites that O has, only three were calculated.", "VASP then ran HSE06 on five of the defect's structures and on the perfect cell, with the atoms held. Those are the states that were stable in r²SCAN or might become so, and the hybrid hasn't tested any other charge. The valence-band top is the perfect cell's highest level, moved by r²SCAN's step from its k-point to the true top, and the gap of 5.1 eV is HSE06's by our DFT code. These values leave out spin–orbit coupling, which hardly changes the ground state's gap.", "The study in r²SCAN has these doubts. At a charge of −2, but for the move of the conduction-band bottom to HSE06's, electrons are bound hardly more deeply than in the perfect crystal, if at all, and may lie on the host. So that charge isn't counted. A separate search, for the crystal's doping limits, found this defect lower, with a formation energy at the valence-band top of 14.85 eV at a charge of −4, though perhaps on another site. So a stable charge or a level may be missing or wrong here. Whether a charge more negative than 0 is stable isn't known, since that turns on an energy that this method can't give. The hybrid ran only on its structures, so a level beside a charge of −2 isn't settled here either.", "As the Fermi level rises through the gap, the defect's charge seems to go from +2 to 0, then −2. (+2/0) lies 1.30 eV above the valence-band top and 3.85 eV below the conduction-band bottom. It takes more than one electron at once (negative U), and there the charge +1 lies 0.31 eV higher. (0/−2) isn't settled, and came out 3.38 eV above the valence-band top and 1.76 eV below the conduction-band bottom. It takes more than one electron at once (negative U), and there the charge −1 lies 0.74 eV higher.", "Counting from the valence-band top, the study from r²SCAN's energies, in the same gap, has (+2/0) at 1.21 eV; (0/−2) at 3.26 eV. Not all of that study's levels are settled.", "At a charge of 0, its nearest As (at first 1.67 Å away) moves about 0.1 Å inwards. At a charge of −2, its nearest As (at first 1.67 Å away) moves about 0.15 Å inwards, and 4 atoms have between them formed 2 As–O bonds of 1.78 to 2.09 Å. At a charge of +2, one O atom nearby moves 1.6 Å, to lie between two empty sites, and then has 2 As at 1.70 to 1.95 Å, and 4 atoms have between them formed 2 As–O bonds of 1.78 to 2.12 Å.", "HSE06 often makes so wide a gap too narrow, by a few tenths of an eV or, in the widest, by over 2 eV, so levels may lie further from one edge or both than is given, and one just inside the true gap may be missed.", "The remark that a lower form exists rests on a run at a charge of +4, beyond the charges that were calculated here. So a further charge may be stable, but that doesn't show a lower form at any of these."]}, "run_times": {"this_property": ["Our DFT code, HSE06 single point with band energies (54 atoms, 15 k-points, bands at 5 k-points): 4.8 min on 32 vCPUs (AMD EPYC).", "Our DFT code, r²SCAN single point with band energies (54 atoms, 36 k-points, bands at 4 k-points): 12 s on 16 vCPUs (AMD EPYC).", "Our DFT code, r²SCAN DFPT Γ-point phonons, permittivity and Born charges with their ground state (54 atoms, 15 k-points, further k-points of its own for the field's response): 7.5 min on 16 vCPUs (Intel Xeon).", "pydefect, finite-size charge corrections, 16 runs: 2 to 3 s each on 4 vCPUs, summing to 37 s.", "Its runs, timed or not, include those on the perfect crystal, and the semilocal search for the defect's structures."]}}